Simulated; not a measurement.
{"formula": "Rb3Rh2O4", "space_group": "Cmcm", "property": "relaxed structure and formation energy", "method": {"name": "r²SCAN", "program": "dft", "known_error": "On oxides and halides in our tests, it missed measured formation enthalpies by 0.07 eV per atom and volumes by 1% on average. Its competing phases and elements may have used any of our builds. Put on one zero, their energies agreed within 0.13 meV per atom in nine of ten, but about one magnetic run in fifty ended in another state."}, "notes": ["A learned potential took the relaxation's first steps, and DFT finished it. No distortion of lower symmetry was looked for, except any that an order of spins or orbitals brings, so the crystal may be unstable against one.", "The hull is built from a list of measured and predicted phases of these elements, in the same method. Most of those were relaxed by a learned potential and then loosely by DFT, which in a few left the potential's cell as it was.", "In our tests the cohesive energies of 22 transition metals missed by 0.4 eV per atom on average, and a compound carries its elements' errors in proportion.", "A label such as Rb1 counts that element's sites, in the structure's order.", "The formation energy is relative to bcc Rb, fcc Rh and O₂ molecules.", "Our list of phases has no other structure of this formula, so none was compared.", "Its gap is called direct or indirect in the zone of the magnetic cell, which is twice as large as the crystal's primitive cell and folds its bands.", "The calculation leaves out spin–orbit coupling, which is strong on Rh, and can change or remove the moments, and with them the order and any gap.", "r²SCAN can choose the wrong magnetic order, or give one to a crystal that really has none."], "caution": "Some of these results are doubtful; see the notes after them.", "structure": {"cell": {"a": 6.342, "b": 10.173, "c": 10.48}, "sites": [["Rb", "4c", 0, 0.2734, 0.25], ["Rb", "8f", 0, 0.3586, 0.5817], ["Rh", "4a", 0, 0, 0], ["Rh", "4c", 0, 0.9306, 0.25], ["O", "16h", 0.2045, 0.095, 0.6073]], "relaxed_in": "r²SCAN", "before_relaxation": {"source": "a guess, made by putting other elements into another crystal's structure, and relaxing or resizing it with learned potentials", "space_group": "Cmcm", "cell": {"a": 6.382, "b": 10.048, "c": 10.421}, "sites": [["Rb", "4c", 0, 0.2713, 0.25], ["Rb", "8f", 0, 0.3567, 0.5813], ["Rh", "4a", 0, 0, 0], ["Rh", "4c", 0, 0.9313, 0.25], ["O", "16h", 0.2058, 0.0922, 0.6093]]}}, "values": {"formation_energy_eV_per_atom": -1.19, "energy_above_hull_meV_per_atom": 0, "cohesive_energy_eV_per_atom": 3.91, "band_gap_eV": 0.49, "gap_is_direct": false, "least_direct_gap_eV": 0.52, "density_g_per_cm3": 5.17, "volume_Å3_per_atom": 18.78, "magnetic_order": "antiferromagnetic", "kind_of_order_is_decided_in_this_method": true, "net_moment_μB_per_formula_unit": 0.0, "dimensions_of_bonding": 3, "is_polar": false, "nearest_neighbours_Å": {"Rh–O": 1.97, "Rb–O": 2.75}, "neighbours": {"Rb1": "4 O at 2.75 Å [RbO₄, all to one side, with angles of 66, 86 and 122°]", "Rb2": "6 O (2 at 2.77, 2 at 2.99 and 2 at 3.06 Å)", "Rh1": "4 O at 1.97 Å and 2 Rh at 2.71 Å [RhO₄ square, angles 82 to 98°]", "Rh2": "4 O at 2.00 Å and 2 Rh at 2.71 Å [RhO₄ square, angles 81 to 97°]", "O": "2 Rh at 1.97 and 2.00 Å (86° apart) and 4 Rb at 2.75 to 3.06 Å"}, "shortest_distances_of_other_pairs_Å": {"Rb–Rb": 3.35, "Rb–Rh": 3.43}, "lowest_mixture_of_other_formulas": [{"formula": "Rb4RhO4", "space_group": "I4/m", "share_of_atoms": 0.5, "formation_energy_eV_per_atom": -1.27, "structure_is_from": "Alexandria"}, {"formula": "RbRhO2", "space_group": "R-3m", "share_of_atoms": 0.444, "formation_energy_eV_per_atom": -1.186, "structure_is_by_analogy": true}, {"formula": "Rh", "share_of_atoms": 0.056}], "energy_above_that_mixture_meV_per_atom": -28}, "notes_on_the_results": {"notes": ["Through its 4 O, each Rh shares edges with 2 Rh. That count leaves out Rb.", "The relaxed crystal is itself among the listed phases, one built by analogy with a form of K₃Pd₂O₄.", "Without a U, the gap in r²SCAN of a compound with moments on an open d shell can be several times too narrow."]}, "run_times": {"relaxation_and_ground_state": ["The learned potential PET-MAD, first guess at the structure, which DFT may not use (18 atoms): 15 s on 4 vCPUs (AMD EPYC).", "r²SCAN single point, 4 runs (18 atoms): from 12 s (108 k-points, light settings) to 56 s (32 k-points, spin-polarised) on 4 vCPUs, summing to 1.9 min.", "r²SCAN single point, 17 runs: from 10 s (18 atoms, 108 k-points, spin-polarised, light settings) to 1.9 min (36 atoms, 64 k-points, spin-polarised) on 16 vCPUs, summing to 11 min.", "r²SCAN relaxation, 10 runs: from 16 s (18 atoms, 108 k-points, 4 steps) to 3.1 min (18 atoms, 108 k-points, spin-polarised, 12 steps) on 16 vCPUs, summing to 15 min.", "r²SCAN single point with band energies, 2 runs (36 atoms, 64 k-points, spin-polarised): 2.2 min (bands at 66 k-points) and 2.3 min (bands at 64 k-points) on 16 vCPUs (AMD EPYC).", "Together these used 8.3 vCPU-hours."]}}